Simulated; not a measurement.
{"series": "Core levels after a step on β-Si₃N₄(0001) with 6.0 NH₂ and 6.0 NH per nm²: first MCl₄ binds at N–H and loses Cl as HCl; and in this step NH₃ replaces the grafted group's Cl with NH₂, releasing HCl", "what_changes": "the central atom M", "about": "These values are gathered from the members' own records, and the series may have further members that aren't given here. A pair of members is compared in the methods that have both. The methods disagree on it if two put it in opposite orders, each by more than any stated margin, and it's otherwise too close to tell if one is within that margin. Signs are counted likewise. A percentage is null where the mean size is within the margin. Agreement between methods doesn't show that they're right.", "quantities": [{"quantity": "Cl 2p3/2 binding energy from the clean face's vacuum level, in eV", "methods_and_checks": ["Plane-wave PAW DFT in VASP 6.6.1, as the difference of total energies with and without a core hole, corrected on a surface for the hole's periodic images. Each functional takes the same structure, which r²SCAN+rVV10 in our DFT code relaxed, mostly from a learned potential's proposal. Each element's binding energies are tied to one measured line, so the functionals' agreement on their size shows little, and it's their changes between members that test them. The runs have a frozen core, and on our test molecules r²SCAN's 2p shifts of Al, Si, P and S were on average 6 to 7% larger than all-electron PySCF's, by up to 0.6 eV, and some metals' were off by as large a share or more. A small shift whose initial- and final-state parts nearly cancel can be off by a larger one. A member with unlike atoms of an element gives the sort that its note names. Unless the quantity names an element, that atom can be of another element from one member to the next, as the one that binds comes first. Outside metals each face has its own zero, its vacuum level, so a change of binding energy between faces includes that of their potentials, and spectra wouldn't show it as it stands. Members can differ in their site and coverage, and their own records have the known errors."], "members": [{"member": "Hf", "note": "2p3/2 of Cl in Cl2H2HfN, bonded to Hf; its sort is unchecked against measurements", "r²SCAN": 201.56, "HSE06": 201.54, "PBEsol": 201.64}, {"member": "Si", "note": "2p3/2 of Cl in Cl2H2NSi, bonded to Si; its sort is unchecked against measurements", "r²SCAN": 203.86, "HSE06": 203.85, "PBEsol": 203.82}, {"member": "Zr", "note": "2p3/2 of Cl in Cl2H2NZr, bonded to Zr; the mean of 1 at 201.61 and 1 at 201.90 in r²SCAN; its sort is unchecked against measurements", "r²SCAN": 201.76, "HSE06": 201.75, "PBEsol": 201.82}], "agreement": {"margin": 0.1, "all methods": {"on_each_member's_sign": {"agree": 3, "disagree": 0}, "on_each_pair's_order": {"agree": 3, "disagree": 0}}, "HSE06 against r²SCAN": {"on_each_member's_sign": {"agree": 3, "disagree": 0}, "on_each_pair's_order": {"agree": 3, "disagree": 0}, "mean_difference": -0.0133, "mean_absolute_difference_as_percent_of_the_mean_size": 0.0, "mean_absolute_difference_in_changes_between_members_as_percent_of_their_mean_size": 0.4}, "PBEsol against r²SCAN": {"on_each_member's_sign": {"agree": 3, "disagree": 0}, "on_each_pair's_order": {"agree": 3, "disagree": 0}, "mean_difference": 0.0333, "mean_absolute_difference_as_percent_of_the_mean_size": 0.0, "mean_absolute_difference_in_changes_between_members_as_percent_of_their_mean_size": 5.2}}}, {"quantity": "N 1s binding energy from the clean face's vacuum level, in eV", "methods_and_checks": ["Plane-wave PAW DFT in VASP 6.6.1, as the difference of total energies with and without a core hole, corrected on a surface for the hole's periodic images. Each functional takes the same structure, which r²SCAN+rVV10 in our DFT code relaxed, mostly from a learned potential's proposal. Each element's binding energies are tied to one measured line, so the functionals' agreement on their size shows little, and it's their changes between members that test them. The runs have a frozen core, and on our test molecules r²SCAN's 2p shifts of Al, Si, P and S were on average 6 to 7% larger than all-electron PySCF's, by up to 0.6 eV, and some metals' were off by as large a share or more. A small shift whose initial- and final-state parts nearly cancel can be off by a larger one. A member with unlike atoms of an element gives the sort that its note names. Unless the quantity names an element, that atom can be of another element from one member to the next, as the one that binds comes first. Outside metals each face has its own zero, its vacuum level, so a change of binding energy between faces includes that of their potentials, and spectra wouldn't show it as it stands. Members can differ in their site and coverage, and their own records have the known errors."], "members": [{"member": "Hf", "note": "1s of N in Cl2H2HfN, bonded to 2 H and Hf; its sort is unchecked against measurements", "r²SCAN": 401.16, "HSE06": 401.16, "PBEsol": 401.23}, {"member": "Si", "note": "1s of N in Cl2H2NSi, bonded to 2 H and Si; its sort is unchecked against measurements", "r²SCAN": 402.63, "HSE06": 402.64, "PBEsol": 402.61}, {"member": "Zr", "note": "1s of N in Cl2H2NZr, bonded to 2 H and Zr; its sort is unchecked against measurements", "r²SCAN": 400.88, "HSE06": 400.88, "PBEsol": 400.96}], "agreement": {"margin": 0.1, "all methods": {"on_each_member's_sign": {"agree": 3, "disagree": 0}, "on_each_pair's_order": {"agree": 3, "disagree": 0}}, "HSE06 against r²SCAN": {"on_each_member's_sign": {"agree": 3, "disagree": 0}, "on_each_pair's_order": {"agree": 3, "disagree": 0}, "mean_difference": 0.00333, "mean_absolute_difference_as_percent_of_the_mean_size": 0.0, "mean_absolute_difference_in_changes_between_members_as_percent_of_their_mean_size": 0.6}, "PBEsol against r²SCAN": {"on_each_member's_sign": {"agree": 3, "disagree": 0}, "on_each_pair's_order": {"agree": 3, "disagree": 0}, "mean_difference": 0.0433, "mean_absolute_difference_as_percent_of_the_mean_size": 0.0, "mean_absolute_difference_in_changes_between_members_as_percent_of_their_mean_size": 5.7}}}, {"quantity": "shift from the substrate's own line, of a surface atom that the species has changed, in eV", "methods_and_checks": ["Plane-wave PAW DFT in VASP 6.6.1, as the difference of total energies with and without a core hole, corrected on a surface for the hole's periodic images. Each functional takes the same structure, which r²SCAN+rVV10 in our DFT code relaxed, mostly from a learned potential's proposal. Each element's binding energies are tied to one measured line, so the functionals' agreement on their size shows little, and it's their changes between members that test them. The runs have a frozen core, and on our test molecules r²SCAN's 2p shifts of Al, Si, P and S were on average 6 to 7% larger than all-electron PySCF's, by up to 0.6 eV, and some metals' were off by as large a share or more. A small shift whose initial- and final-state parts nearly cancel can be off by a larger one. A member with unlike atoms of an element gives the sort that its note names. Unless the quantity names an element, that atom can be of another element from one member to the next, as the one that binds comes first. Outside metals each face has its own zero, its vacuum level, so a change of binding energy between faces includes that of their potentials, and spectra wouldn't show it as it stands. Members can differ in their site and coverage, and their own records have the known errors."], "members": [{"member": "Hf", "note": "1s of surface N bonded to 2 Si, and to Hf of the species; its sort is unchecked against measurements", "r²SCAN": -0.64, "HSE06": -0.62, "PBEsol": -0.58}, {"member": "Si", "note": "1s of surface N bonded to H and Si, and to Si of the species; its sort is unchecked against measurements", "r²SCAN": 1.06, "HSE06": 1.06, "PBEsol": 0.99}, {"member": "Zr", "note": "1s of surface N bonded to 2 Si, and to Zr of the species; its sort is unchecked against measurements", "r²SCAN": -0.74, "HSE06": -0.72, "PBEsol": -0.67}], "agreement": {"margin": 0.1, "all methods": {"on_each_member's_sign": {"agree": 3, "disagree": 0}, "on_each_pair's_order": {"agree": 2, "disagree": 0, "too_close_to_tell": 1}}, "HSE06 against r²SCAN": {"on_each_member's_sign": {"agree": 3, "disagree": 0}, "on_each_pair's_order": {"agree": 2, "disagree": 0, "too_close_to_tell": 1}, "mean_difference": 0.0133, "mean_absolute_difference_as_percent_of_the_mean_size": 1.6, "mean_absolute_difference_in_changes_between_members_as_percent_of_their_mean_size": 1.1}, "PBEsol against r²SCAN": {"on_each_member's_sign": {"agree": 3, "disagree": 0}, "on_each_pair's_order": {"agree": 2, "disagree": 0, "too_close_to_tell": 1}, "mean_difference": 0.02, "mean_absolute_difference_as_percent_of_the_mean_size": 8.2, "mean_absolute_difference_in_changes_between_members_as_percent_of_their_mean_size": 7.8}}}]}